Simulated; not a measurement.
{"formula": "KRhZnH6", "space_group": "P312", "property": "band gap", "method": {"name": "HSE06, without phonons or spin–orbit coupling, but for the values that name the coupling", "program": "dft", "known_error": "In our tests on 13 compounds of Ru, Rh or Os without moments, to which it gave under 2.3 eV, HSE06's gap was always wider than the measured one, by 0.35 eV on average."}, "notes": ["If this gap lies between the filled and the empty d levels of Rh, excitations within that shell can absorb light far below it.", "HSE06's band edges were sought on its k-mesh, at points where the ground state's bands lie at or near their edges, and where its own levels pointed to a narrower gap. So a place that symmetry doesn't fix is usually taken from those bands, and is only rough.", "Coordinates of k are in the reciprocal axes of the conventional cell."], "values": {"band_gap_eV": 3.04, "gap_type": "indirect", "valence_top_at": "near k = (0, 0, 0.33)", "conduction_bottom_at": "near k = (0.33, 0.33, 0.42)", "least_direct_gap_eV": 4.14, "least_direct_gap_at": "near k = (0.33, 0.33, 0.42)", "band_gap_with_spin_orbit_eV": 3.0}, "structure": {"cell": {"a": 4.61, "c": 5.749}, "sites": [["K", "1a", 0, 0, 0], ["Rh", "1d", "1/3", "2/3", 0.5], ["Zn", "1f", "2/3", "1/3", 0.5], ["H", "6l", 0.0397, 0.3839, 0.3293]], "relaxed_in": "r²SCAN", "starting_structure": "a calculated one from the Alexandria database"}, "ground_state": {"method": "r²SCAN", "program": "dft", "energy_above_hull_meV_per_atom": 12, "band_gap_eV": 2.26, "magnetic_order": "none"}, "notes_on_the_results": {"notes": ["The gap with spin–orbit coupling is HSE06's, less the 0.04 eV that the coupling takes from the gap in r²SCAN on this structure."]}, "run_times": {"this_property": ["HSE06 single point with band energies (9 atoms, 81 k-points, bands at 3 k-points): 13 s on 16 vCPUs (Intel Xeon).", "r²SCAN+SOC single point with band energies (9 atoms, 81 k-points, with a search for the band edges over many further k-points): 8 s on 16 vCPUs (Intel Xeon).", "Together these used 5.6 vCPU-minutes.", "Of these, the runs added for a study of the band edges with spin–orbit coupling (methods run: r²SCAN+SOC) used 2.1 vCPU-minutes.", "A calculation may also rest on runs that weren't added for it."]}}